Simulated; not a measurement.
{"formula": "MgCd2Se3", "space_group": "Imm2", "property": "relaxed structure and formation energy", "method": {"name": "r²SCAN+rVV10", "program": "dft", "known_error": "On compounds with a large volume per atom in our tests, it missed measured formation enthalpies by 0.06 eV per atom and volumes by 1.7% on average. Its competing phases and elements may have used one too. Put on one zero, their energies agreed within 0.13 meV per atom in nine of ten, but about one magnetic run in fifty ended in another state."}, "notes": ["A learned potential took the relaxation's first steps, and DFT finished it. No distortion of lower symmetry was looked for, except any that an order of spins or orbitals brings, so the crystal may be unstable against one.", "The hull is built from a list of measured and predicted phases of these elements, in the same method. Most of those were relaxed by a learned potential and then loosely by DFT, which in a few left the potential's cell as it was.", "A label such as Se1 counts that element's sites, in the structure's order.", "The formation energy is relative to hcp Mg, hcp Cd and trigonal Se.", "Our list of phases has no other structure of this formula, so none was compared.", "The gap in r²SCAN+rVV10 is typically 20 to 30% too narrow, by our tests."], "values": {"formation_energy_eV_per_atom": -0.966, "energy_above_hull_meV_per_atom": 9, "cohesive_energy_eV_per_atom": 3.06, "band_gap_eV": 1.69, "gap_is_direct": true, "least_direct_gap_eV": 1.69, "density_g_per_cm3": 4.88, "volume_Å3_per_atom": 27.56, "magnetic_order": "none", "dimensions_of_bonding": 3, "is_polar": true, "nearest_neighbours_Å": {"Mg–Se": 2.56, "Cd–Se": 2.64}, "neighbours": {"Mg": "4 Se (2 at 2.56 and 2 at 2.57 Å) [MgSe₄ tetrahedron]", "Cd": "4 Se (3 at 2.64 and 1 at 2.65 Å) [CdSe₄ tetrahedron]", "Se1": "2 Mg at 2.57 Å and 2 Cd at 2.65 Å", "Se2": "1 Mg at 2.56 Å and 3 Cd at 2.64 Å"}, "lowest_mixture_of_other_formulas": [{"formula": "CdSe", "space_group": "P6_3mc", "share_of_atoms": 0.667, "formation_energy_eV_per_atom": -0.726, "structure_is_from": "the Materials Project"}, {"formula": "MgSe", "space_group": "Fm-3m", "share_of_atoms": 0.333, "formation_energy_eV_per_atom": -1.473, "structure_is_from": "the Materials Project"}], "energy_above_that_mixture_meV_per_atom": 9}, "structure": {"cell": {"a": 4.279, "b": 12.809, "c": 6.035}, "sites": [["Mg", "2a", 0, 0, 0], ["Cd", "4d", 0, 0.3343, 0.9967], ["Se", "2b", 0, 0.5, 0.7349], ["Se", "4d", 0, 0.1628, 0.7537]], "relaxed_in": "r²SCAN+rVV10", "before_relaxation": {"source": "a calculated one from the Alexandria database", "space_group": "Imm2", "cell": {"a": 4.335, "b": 12.989, "c": 6.129}, "sites": [["Mg", "2a", 0, 0, 0], ["Cd", "4d", 0, 0.3345, 0.9971], ["Se", "2b", 0, 0.5, 0.7344], ["Se", "4d", 0, 0.1626, 0.7546]]}}, "notes_on_the_results": {"notes": ["Through its 4 Se, Mg shares corners with 2 Mg (Mg–Se–Mg 113°) and 10 Cd. Through its 4 Se, Cd shares corners with 5 Mg and 7 Cd (Cd–Se–Cd 107 to 108°).", "The relaxed crystal is itself among the listed phases, one from Alexandria.", "No moments survive from a start with parallel spins.", "The band gap is direct, at Γ."]}, "run_times": {"relaxation_and_ground_state": ["The learned potential PET-MAD, first guess at the structure, which DFT may not use (6 atoms): 11 s on 4 vCPUs (AMD EPYC).", "r²SCAN+rVV10 single point, 2 runs (6 atoms): 7 s (240 k-points) and 11 s (72 k-points, spin-polarised) on 4 vCPUs.", "r²SCAN+rVV10 relaxation (6 atoms, 72 k-points, 4 steps): 9 s on 4 vCPUs (Intel Xeon Platinum 8488C).", "r²SCAN+rVV10 single point with band energies, 2 runs (6 atoms, 72 k-points): 5 s (bands at 4 k-points) and 14 s (bands at 78 k-points) on 4 vCPUs.", "Together these used 3.8 vCPU-minutes."]}}